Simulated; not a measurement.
{"formula": "La2GeAs", "space_group": "Cmcm", "property": "electric field gradients and quadrupole couplings", "method": {"name": "r²SCAN+rVV10", "program": "dft", "known_error": "In our tests on 74 crystals, 83 quadrupole couplings of various elements lay typically 10% from the measured ones, and within 25% four times in five, though small ones can be far off."}, "notes": ["The gradients are for atoms at rest. Vzz is the tensor's principal value of largest size. A coupling is the size of eQVzz/h, for the isotope's tabulated quadrupole moment Q (Stone, IAEA, INDC(NDS)-0833, 2021). A site's number counts its element's sites in the structure's order."], "caution": "Some of these results are doubtful; see the notes after them.", "values": {"sites": {"La1": {"Vzz_1e21_V_per_m2": -4.23, "asymmetry": 0.4, "isotope": "139La", "quadrupole_coupling_size_MHz": 21.1, "highest_NQR_line_MHz": 4.44}, "La2": {"Vzz_1e21_V_per_m2": 8.37, "asymmetry": 0.13, "isotope": "139La", "quadrupole_coupling_size_MHz": 41.7, "highest_NQR_line_MHz": 8.92}, "Ge": {"Vzz_1e21_V_per_m2": -13.9, "asymmetry": 0.23, "isotope": "73Ge", "quadrupole_coupling_size_MHz": 65.9, "highest_NQR_line_MHz": 10.9}, "As": {"Vzz_1e21_V_per_m2": -1.64, "asymmetry": 0.13, "Vzz_axis": "along b (towards a neighbouring La)", "isotope": "75As", "quadrupole_coupling_size_MHz": 12.3, "highest_NQR_line_MHz": 6.18}}}, "structure": {"cell": {"a": 4.479, "b": 24.125, "c": 4.212}, "sites": [["La", "4c", 0, 0.0654, 0.25], ["La", "4c", 0, 0.3128, 0.25], ["Ge", "4c", 0, 0.4634, 0.25], ["As", "4c", 0, 0.1877, 0.25]], "relaxed_in": "r²SCAN+rVV10", "starting_structure": "a calculated one from the Alexandria database"}, "ground_state": {"method": "r²SCAN+rVV10", "program": "dft", "energy_above_hull_meV_per_atom": 22, "magnetic_order": "none"}, "notes_on_the_results": {"notes": ["By Löwdin's projections, As's p orbital along the axis of Vzz holds 1.30 electrons, and the two across it 1.31 each on average. These counts move charge from anions to cations, so they compare only between sites with like neighbours, and to about 0.03 electron. In our tests an imbalance of under 0.2 electron followed the gradient poorly.", "At La1, La2 and Ge, a coarser mesh of k-points may change the gradient by up to a quarter, or by 0.04 × 10²¹ V/m² where it is small."]}, "run_times": {"this_property": ["r²SCAN+rVV10 single point with electric field gradients, 2 runs (8 atoms): 18 s (810 k-points) and 25 s (1,760 k-points) on 16 vCPUs (AMD EPYC).", "r²SCAN+rVV10 single point (8 atoms, 384 k-points): 49 s on 4 vCPUs (AMD EPYC).", "Together these used 15 vCPU-minutes."]}}